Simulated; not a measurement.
{"formula": "AgAlTe2", "space_group": "I-42d", "property": "vacancy", "of": {"defect": "Al vacancy", "charge": 0}, "method": {"name": "r²SCAN+rVV10 supercell, relaxed in a fixed cell", "program": "dft", "known_error": "In 25 pure metals the vacancy's energy was 0.3 eV from the measured one on average and up to 1.1 eV off, and five vacancies other than O's in compounds with a gap were 0.2 to 1.1 eV too low; no alloy or metallic compound was checked, and of magnetic compounds only two oxides, whose O vacancies were 0.3 and 0.9 eV too high."}, "notes": ["It is in a supercell of 64 atoms that repeats every 12.7 Å.", "In the compound the chemical potential of Al is at most its element's, and wherever it is lower, the vacancy costs less by as much.", "A hybrid might put the form with bonded anions lowest, since a functional without exact exchange favours holes that are spread out. HSE with 34.5% exact exchange and spin–orbit coupling puts the Te–Te pair of CdTe's Cd vacancy 0.52 eV under the tetrahedral form (Kavanagh et al., arXiv:2103.00984).", "Only the neutral defect was calculated, though in a crystal with a gap a charged one may cost less.", "The values leave out spin–orbit coupling.", "The remaining notes are on the crystal's structure and ground state.", "r²SCAN+rVV10 puts Cu's and Ag's filled d levels too high, so such a compound's gap is typically 0.6 to 1.1 eV too narrow, and can close.", "With spin–orbit coupling a gap in r²SCAN+rVV10 is usually too narrow, so it needn't be nearer the real one than the gap without."], "values": {"formation_energy_with_its_atom_put_in_its_element_eV": 3.29, "the_same_with_no_atom_moved_eV": 3.62, "element_as": "fcc Al (space group Fm-3m)", "change_of_net_moment_muB": null}, "structure": {"cell": {"a": 6.344, "c": 12.019}, "sites": [["Ag", "4a", 0, 0, 0], ["Al", "4b", 0, 0, 0.5], ["Te", "8d", 0.2706, 0.25, 0.125]], "relaxed_in": "r²SCAN+rVV10", "starting_structure": "a measured one from the Crystallography Open Database"}, "ground_state": {"method": "r²SCAN+rVV10", "program": "dft", "energy_above_hull_meV_per_atom": 0, "magnetic_order": "none"}, "notes_on_the_results": {"notes": ["Relaxing moves the nearest atoms: 4 Te by 0.27 Å inwards.", "It has a moment of 1.77 μB. This cell's electrons don't divide between the spins in whole numbers, as a lone defect's would, so its moment is unsure. The crystal's gap in r²SCAN+rVV10 is 1.71 eV, and the vacancy leaves 3.0 empty states about 0.1 eV above the valence band.", "A learned potential (PET-OMat) gave DFT its first guess, and found no other low minimum by pushing the atoms around this vacancy. Two further starting structures for DFT had a new bond between two of the vacancy's anions. Those gave no clearly lower form. Also relaxed: the same site from a starting structure with bonded anions, 0.09 eV higher (its largest move is Te's 0.71 Å and its shortest new contact is Te–Te at 2.89 Å)."]}, "run_times": {"this_property": ["The learned potential PET-OMat, relaxations of a supercell with a vacancy (63 atoms, 1 defect position): 37 s on 16 vCPUs (AMD EPYC).", "r²SCAN+rVV10 relaxation in a fixed cell, 6 runs (9 k-points): from 45 s (64 atoms, 5 steps) to 3.3 min (63 atoms, 9 steps) on 16 vCPUs (AMD EPYC), summing to 12 min.", "r²SCAN+rVV10 single point, 7 runs (63 atoms, spin-polarised): from 63 s to 2.3 min (both of those: 9 k-points) on 16 vCPUs (AMD EPYC), summing to 10 min.", "r²SCAN+rVV10 single point, 2 runs (8 atoms): 10 s (128 k-points) and 12 s (72 k-points) on 4 vCPUs (AMD EPYC).", "r²SCAN+rVV10 single point, 2 runs (63 atoms): 5 s (16 k-points) and 6 s (9 k-points, spin-polarised) on one H100 GPU.", "Together these used 6.1 vCPU-hours and 11 s of an H100.", "Its runs, timed or not, include those on the perfect crystal, but not any shared ones behind its element's energy."]}}